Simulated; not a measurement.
{"formula": "Y6SbP2S3", "space_group": "C2/m", "property": "orbital make-up of the electronic states", "method": {"name": "r²SCAN, with Löwdin's projections of the states", "program": "our DFT code", "known_error": "In our tests on 61 crystals, our DFT code and VASP agreed within 0.05 eV on a centre and 1 point on a share nine times in ten, but another choice of orbitals often changes a share by 10 to 60% of itself, and typically moves a centre by 0.1 eV, or by 0.3 for an early metal's d and 0.7 for a metal's p."}, "notes": ["Our DFT code projects the states on free atoms' orbitals, made orthogonal by Löwdin's method, and our own script averages over energy, so counts and shares are approximate.", "A shell's centre is the mean energy of the middle 80% of its filled states, over all its element's atoms, and its marks are the means around their 10% and 90% points. Its count includes its share of the bonds, so a formally empty shell has one too.", "Energies are from the Fermi level, and states are counted down to −17 eV. A shell may have gaps between its marks, so its centre is a mean and needn't be a level. Weight in a distant band can pull a mark far out, and the centre too.", "Densities of states are of both spins, and are converged to about 5%, except beside narrow peaks and in dips. Those at the Fermi level are averaged over about 0.1 eV, so beside a steep edge they take in its tail.", "The rest of the states lies in shells that aren't named, such as most elements' outer s, or in no orbital, as between the atoms. Most metals' empty p shells aren't projected on, so their neighbours' counts and shares take in part of that weight.", "The d shell of Y is wide enough to take in part of the neighbours' states, so its weight in the filled states and at the Fermi level can be too high.", "These states are calculated without spin–orbit coupling, which would split Sb 5p."], "values": {"filled_shells": {"Y 4d": {"electrons_per_atom": 2.1, "centre_eV": null, "lower_mark_eV": null, "upper_mark_eV": -0.5}, "Sb 5s": {"electrons_per_atom": 1.4, "centre_eV": -9.94, "lower_mark_eV": -10.2, "upper_mark_eV": -8.9}, "Sb 5p": {"electrons_per_atom": 3.9, "centre_eV": -2.89, "lower_mark_eV": -4.6, "upper_mark_eV": -1.9}, "P 3p": {"electrons_per_atom": 4.0, "centre_eV": -3.41, "lower_mark_eV": -4.5, "upper_mark_eV": -2.6}, "S 3p": {"electrons_per_atom": 4.7, "centre_eV": -5.18, "lower_mark_eV": -6.0, "upper_mark_eV": -3.9}}, "states_at_the_fermi_level_per_eV_per_atom": 0.3, "mean_states_per_eV_per_atom_in_ranges_from_the_fermi_level": {"−1.5 to 0 eV": 0.17, "−0.3 to 0 eV": 0.29, "0 to 0.3 eV": 0.31, "0 to 1.5 eV": 0.5}, "shares_at_the_fermi_level_percent": {"Y 4d": 82, "S 3p": 5, "Sb 5p": 3, "P 3p": 3, "the rest": 7}, "states_at_the_fermi_level_per_eV_per_atom_of_its_element": {"Y 4d": 0.5, "Sb 5s": 0.004, "Sb 5p": 0.12, "P 3p": 0.056, "S 3p": 0.063}}, "structure": {"cell": {"a": 17.557, "b": 4.028, "c": 8.089, "beta": 102.89}, "sites": [["Y", "4i", 0.1699, 0, 0.5784], ["Y", "4i", 0.1734, 0, 0.0986], ["Y", "4i", 0.4959, 0, 0.7306], ["Sb", "2a", 0, 0, 0], ["P", "4i", 0.3322, 0, 0.664], ["S", "2c", 0, 0, 0.5], ["S", "4i", 0.335, 0, 0.1667]], "relaxed_in": "r²SCAN", "starting_structure": "a calculated one from the Alexandria database"}, "ground_state": {"method": "r²SCAN", "program": "our DFT code", "energy_above_hull_meV_per_atom": 46, "magnetic_order": "none"}, "notes_on_the_results": {"notes": ["Part of Y 4d lies far down, among the s bands, which pull its lower mark down to −9.9 eV, and can pull its centre too, which comes out at −3.80 eV, so neither is given as a value.", "Within 1.5 eV of the Fermi level the density of states, per eV and atom and averaged over about 0.1 eV, is highest (0.73) at the upper end of that range. Within 1.5 eV of the Fermi level it is lowest (0.060) at −1.35 eV."]}, "run_times": {"this_property": ["Our DFT code, r²SCAN single point with density of states (12 atoms, 405 k-points, 2,601-point k-mesh for the density of states): 74 s on 16 vCPUs (AMD EPYC)."]}}